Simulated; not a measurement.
{"formula": "Y6Pt2C", "space_group": "P2_1/c", "property": "relaxed structure and formation energy", "method": {"name": "r²SCAN", "program": "dft", "known_error": "On alloys and other crystals with few anions or none in our tests, it missed measured formation enthalpies by 0.05 eV per atom and volumes by 1.5% on average. Its competing phases and elements may have used any of our builds. Put on one zero, their energies agreed within 0.13 meV per atom in nine of ten, but about one magnetic run in fifty ended in another state."}, "notes": ["A learned potential took the relaxation's first steps, and DFT finished it. No distortion of lower symmetry was looked for, except any that an order of spins or orbitals brings, so the crystal may be unstable against one.", "The values with spin–orbit coupling rest on a further run, with no atom moved. All the others leave it out.", "The hull is built from a list of measured and predicted phases of these elements, in the same method. Most of those were relaxed by a learned potential and then loosely by DFT, which in a few left the potential's cell as it was.", "In our tests the cohesive energies of 22 transition metals missed by 0.4 eV per atom on average, and a compound carries its elements' errors in proportion.", "The states at the Fermi level are averaged over about 0.1 eV.", "A label such as Y1 counts that element's sites, in the structure's order.", "The formation energy is relative to hcp Y (ferromagnetic in r²SCAN, unlike the real metal; the moments lower that metal by about 40 meV per Y atom), fcc Pt and graphite.", "Our list of phases has no other structure of this formula, so none was compared."], "structure": {"cell": {"a": 6.586, "b": 7.053, "c": 11.5, "beta": 123.4}, "sites": [["Y", "4e", 0.125, 0.0378, 0.2413], ["Y", "4e", 0.2407, 0.7013, 0.0611], ["Y", "4e", 0.3606, 0.1814, 0.0567], ["Pt", "4e", 0.2919, 0.0881, 0.7566], ["C", "2a", 0, 0, 0]], "relaxed_in": "r²SCAN", "before_relaxation": {"source": "a calculated one from the Alexandria database", "space_group": "P2_1/c", "cell": {"a": 6.597, "b": 7.101, "c": 11.494, "beta": 123.57}, "sites": [["Y", "4e", 0.1279, 0.0347, 0.2425], ["Y", "4e", 0.2373, 0.7007, 0.0589], ["Y", "4e", 0.3611, 0.1803, 0.0561], ["Pt", "4e", 0.2906, 0.0895, 0.7543], ["C", "2a", 0, 0, 0]]}}, "values": {"formation_energy_eV_per_atom": -0.792, "energy_above_hull_meV_per_atom": 13, "cohesive_energy_eV_per_atom": 5.65, "band_gap_eV": 0.0, "states_at_fermi_level_per_eV_per_atom": 0.92, "unenhanced_sommerfeld_coefficient_mJ_per_K2_per_mol_of_atoms": 2.16, "density_g_per_cm3": 6.97, "volume_Å3_per_atom": 24.77, "magnetic_order": "none", "formation_energy_with_spin_orbit_eV_per_atom": -0.788, "band_gap_with_spin_orbit_eV": 0.0, "states_at_fermi_level_with_spin_orbit_per_eV_per_atom": 0.85, "dimensions_of_bonding": 3, "is_polar": false, "nearest_neighbours_Å": {"Y–C": 2.44, "Y–Pt": 2.83}, "neighbours": {"Y1": "1 C at 2.44 Å, 2 Pt at 2.83 and 2.90 Å and 8 Y at 3.40 to 3.81 Å", "Y2": "1 C at 2.49 Å, 3 Pt (1 at 2.92, 1 at 3.00 and 1 at 3.49 Å) and 9 Y at 3.47 to 3.76 Å", "Y3": "1 C at 2.45 Å, 3 Pt (1 at 2.84, 1 at 3.05 and 1 at 3.29 Å) and 10 Y at 3.40 to 3.81 Å", "Pt": "8 Y at 2.83 to 3.49 Å", "C": "6 Y (2 at 2.44, 2 at 2.45 and 2 at 2.49 Å) [CY₆ octahedron]"}, "lowest_mixture_of_other_formulas": [{"formula": "Y2Pt", "space_group": "Pnma", "share_of_atoms": 0.667, "formation_energy_eV_per_atom": -0.998, "structure_is_from": "the Materials Project"}, {"formula": "Y2C", "space_group": "R-3m", "share_of_atoms": 0.333, "formation_energy_eV_per_atom": -0.418, "structure_is_from": "the Materials Project"}], "energy_above_that_mixture_meV_per_atom": 13}, "notes_on_the_results": {"notes": ["The relaxed crystal is itself among the listed phases, one from Alexandria.", "No lower state came from starting with parallel or opposed spins."]}, "run_times": {"relaxation_and_ground_state": ["The learned potential PET-MAD, first guess at the structure, which DFT may not use (18 atoms): 12 s on 4 vCPUs (AMD EPYC).", "r²SCAN single point (18 atoms, 24 k-points, spin-polarised): 56 s on 4 vCPUs (AMD EPYC).", "r²SCAN single point, 22 runs (18 atoms): from 9 s (72 k-points, light settings) to 36 s (72 k-points, spin-polarised, light settings) on 16 vCPUs (AMD EPYC), summing to 8.6 min.", "r²SCAN relaxation (18 atoms, 96 k-points, 6 steps): 26 s on 16 vCPUs (AMD EPYC).", "r²SCAN single point with band energies (18 atoms, 96 k-points, bands at 164 k-points): 19 s on 16 vCPUs (AMD EPYC).", "r²SCAN single point with density of states (18 atoms, 54 k-points, 432-point k-mesh for the density of states): 19 s on 16 vCPUs (AMD EPYC).", "r²SCAN+SOC single point with density of states (18 atoms, 54 k-points, 432-point k-mesh for the density of states): 74 s on 16 vCPUs (AMD EPYC).", "Together these used 3.0 vCPU-hours."]}}